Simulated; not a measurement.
{"material": "PtGe₂ on H-terminated diamond(110)", "family": "contacts to diamond", "design": {"semiconductor": "diamond", "face": "(110)", "contact": "PtGe2", "termination": "H"}, "name": "PtGe₂ on H-terminated diamond(110)", "semiconductor": "diamond", "semiconductor_face": "(110)", "contact": "PtGe2", "contact_structure": "CaCl₂ type", "contact_space_group": "Pnnm", "spin": "none, so any magnetic order is left out", "terminating_element": "H", "segregated_element": null, "method": "Periodic cells of alternating semiconductor and contact, each with two interfaces and its own orientation of the contact, which takes the strain. The learned potential PET-MAD chose each cell's endings and arrangement. Our DFT code then relaxed all but the semiconductor's middle in r²SCAN (PAW, 480 eV). A barrier joins r²SCAN's Fermi level to the bulk's HSE06 band edges through the electrostatic potential in that middle, with spin–orbit coupling in the valence edge. It and the interface energy are means of the cell's two interfaces. The interface energy is against the bulk semiconductor and the strained contact, whose strain energy is the learned potential's, at the chemical potentials given, which are in the middle of any range that is left free, and against the pure element for any added atoms. That with no reservoir has each cell at the potentials that favour it least, of those that the two crystals allow. A relaxation has settled once its forces are under 0.12 eV/Å and the next step promises under 0.03 eV, or once they are under 0.35 eV/Å and two steps have gained under 0.03 eV.", "check_against_measurements": {"summary": "This method failed its comparison with measurements on such contacts. Against published hole barriers of 38 contacts on bare or terminated diamond, it was 0.62 eV off (root mean square), and 0.31 eV too high on average. The difference between two contacts or terminations was 0.66 eV off, which ties with the 0.67 eV of predicting none. Compounds and interface energies are unchecked. That comparison came before terminated faces were made to keep their order, and a rerun of most of those cases was no better. The calculated gap is 5.30 eV, against a measured 5.47 (as quoted by Baumann and Nemanich, Journal of Applied Physics 83, 2072, 1998). So these values are this method's, and aren't known to be a real contact's.", "properties": {}}, "notes": ["the interface energy includes the added atoms' binding, against their own gas or crystal, so it can be negative", "every interface is clean and at 0 K; the search lets the outer 3 to 4 Å of each crystal mix, which for a reactive metal can take up most or all of the contact, as that may be only 11 Å thick", "the search is short and can miss the lowest arrangement, and the barriers have no image lowering or band bending", "the k-mesh is shifted to leave out the zone's centre, so states at a band's very edge aren't sampled; a negative barrier means that the Fermi level lies in the band, and its size is rough", "VASP supplied the band edges' small steps from the k-mesh to the true extrema, and the spin–orbit shift", "each face has one terminating atom for each of its outer atoms, and the search favoured arrangements that keep that layer on it under the contact"], "caution": "Some of these results are doubtful; see the notes after them.", "electron_barrier_eV": 4.95, "hole_barrier_eV": 0.35, "hse06_band_gap_eV": 5.3, "interface_energy_J_per_m2": 0.13, "interface_energy_with_no_reservoir_J_per_m2": 0.28, "values_are": "means over the cells", "cells_without_a_result": 0, "barrier_standard_error_eV": 0.1, "barrier_standard_error_is": "from the difference between a cell's two interfaces", "chemical_potentials_against_the_elements_eV": {"C": 0.0, "Pt": -0.49, "Ge": -0.24}, "cells": [{"contact_face": "(110)", "contact_strains_percent": [3.9, 2.9], "area_angstrom2": 53.8, "formula": "C168H24Ge22Pt12", "electron_barrier_eV": 4.94, "hole_barrier_eV": 0.35, "interface_energy_J_per_m2": -0.04, "rough_electron_barriers_at_the_semiconductors_upper_and_lower_faces_from_the_field_in_its_middle_eV": [5.08, 4.8], "k_mesh": [4, 4, 1], "largest_force_eV_per_angstrom": 0.078, "relaxation_settled": true, "thickest_mixed_layer_angstrom": 0.0, "contact_atoms": 34, "contact_atoms_over_3.6_angstrom_from_the_semiconductors": 34, "structure_from_the_learned_potential": {"lattice_angstrom": [[5.035, 3.561, 0.0], [-5.035, 7.121, 0.0], [-2.202, 0.161, 34.103]], "species": ["Ge", "Ge", "Pt", "Pt", "Pt", "Pt", "Ge", "Ge", "Ge", "H", "H", "H", "H", "H", "H", "H", "H", "H", "H", "H", "H", "C", "C", "C", "C", "C", "C", "C", "C", "C", "C", "C", "C", "C", "C", "C", "C", "C", "C", "C", "C", "C", "C", "C", "C", "C", "C", "C", "C", "C", "C", "C", "C", "C", "C", "C", "C", "C", "C", "C", "C", "C", "C", "C", "C", "C", "C", "C", "C", "C", "C", "C", "C", "C", "C", "C", "C", "C", "C", "C", "C", "C", "C", "C", "C", "C", "C", "C", "C", "C", "C", "C", "C", "C", "C", "C", "C", "C", "C", "C", "C", "C", "C", "C", "C", "C", "C", "C", "C", "C", "C", "C", "C", "C", "C", "C", "C", "C", "C", "C", "C", "C", "C", "C", "C", "C", "C", "C", "C", "C", "C", "C", "C", "C", "C", "C", "C", "C", "C", "C", "C", "C", "C", "C", "C", "C", "C", "C", "C", "C", "C", "C", "C", "C", "C", "C", "C", "C", "C", "C", "C", "C", "C", "C", "C", "C", "C", "C", "C", "C", "C", "C", "C", "C", "C", "C", "C", "C", "C", "C", "C", "C", "C", "C", "C", "C", "C", "C", "C", "H", "H", "H", "H", "H", "H", "H", "H", "H", "H", "H", "H", "Ge", "Ge", "Ge", "Pt", "Pt", "Pt", "Pt", "Ge", "Ge", "Ge", "Ge", "Ge", "Ge", "Ge", "Ge", "Pt", "Pt", "Pt", "Pt", "Ge", "Ge", "Ge", "Ge", "Ge", "Ge"], "cartesian_positions_angstrom": [[-1.735, 5.028, -14.984], [0.521, 6.618, -14.984], [2.128, 4.698, -14.228], [-0.464, 2.876, -14.237], [0.879, 9.062, -14.186], [-1.79, 7.496, -14.218], [3.524, 2.746, -13.594], [0.918, 0.908, -13.612], [2.307, 7.033, -13.073], [0.007, 6.809, -10.32], [-2.517, 6.806, -10.32], [-0.001, 3.25, -10.32], [1.263, 4.77, -10.322], [-1.264, 8.324, -10.322], [1.262, 8.326, -10.323], [-0.001, 10.369, -10.322], [-1.259, 4.763, -10.32], [3.772, 4.766, -10.319], [1.261, 1.201, -10.315], [2.516, 6.806, -10.312], [2.521, 3.246, -10.326], [0.001, 6.212, -9.405], [-2.518, 6.212, -9.403], [-3.776, 5.358, -9.406], [-0.0, 2.651, -9.406], [-1.259, 8.922, -9.407], [-1.259, 5.36, -9.406], [1.26, 5.362, -9.404], [0.0, 9.773, -9.405], [-1.258, 1.799, -9.401], [2.519, 2.654, -9.408], [1.261, 1.802, -9.403], [2.519, 6.209, -9.397], [-2.517, 7.123, -8.176], [-1.257, 4.449, -8.176], [-0.001, 3.561, -8.177], [-0.0, 10.684, -8.178], [1.262, 8.009, -8.175], [0.003, 7.126, -8.179], [1.257, 4.446, -8.178], [3.777, 4.448, -8.174], [-2.516, 3.563, -8.174], [-3.776, 8.007, -8.177], [-1.257, 8.006, -8.18], [2.518, 3.563, -8.177], [1.256, 8.902, -6.918], [-1.258, 1.782, -6.917], [0.002, 2.67, -6.916], [1.26, 1.779, -6.919], [-1.257, 8.898, -6.92], [-0.0, 6.233, -6.922], [2.517, 6.231, -6.916], [-2.518, 6.23, -6.918], [-0.001, 9.794, -6.92], [-1.258, 5.342, -6.919], [2.52, 2.669, -6.919], [1.258, 5.341, -6.921], [1.26, 8.01, -5.66], [0.0, 0.001, -5.66], [-1.259, 8.011, -5.659], [0.001, 7.123, -5.663], [2.516, 3.56, -5.66], [2.52, 7.122, -5.658], [0.002, 3.563, -5.659], [3.776, 4.449, -5.661], [-2.516, 7.12, -5.659], [-3.776, 8.009, -5.66], [-1.257, 4.452, -5.66], [1.26, 4.452, -5.662], [2.519, 6.231, -4.401], [2.52, 2.668, -4.402], [0.001, 9.791, -4.403], [-1.257, 5.342, -4.401], [-1.257, 8.901, -4.401], [0.0, 6.233, -4.404], [1.26, 1.78, -4.403], [-3.776, 5.341, -4.403], [0.001, 2.669, -4.403], [-2.517, 6.23, -4.401], [-1.258, 1.78, -4.403], [1.26, 5.343, -4.405], [-2.518, 7.121, -3.147], [1.259, 8.011, -3.147], [2.518, 3.561, -3.147], [-3.777, 8.011, -3.147], [0.0, 3.561, -3.147], [3.777, 4.451, -3.147], [0.0, 7.121, -3.147], [-1.259, 4.451, -3.147], [0.0, 0.0, -3.147], [-1.259, 8.011, -3.147], [-2.518, 3.561, -3.147], [1.259, 4.451, -3.147], [-1.259, 8.902, -1.888], [-2.518, 6.231, -1.888], [3.777, 5.341, -1.888], [2.518, 2.67, -1.888], [1.259, 5.341, -1.888], [0.0, 2.67, -1.888], [-3.777, 5.341, -1.888], [0.0, 6.231, -1.888], [1.259, 1.78, -1.888], [0.0, 9.792, -1.888], [-1.259, 5.341, -1.888], [2.518, 6.231, -1.888], [0.0, 0.0, -0.629], [-1.259, 8.011, -0.629], [0.0, 3.561, -0.629], [3.777, 4.451, -0.629], [-2.518, 3.561, -0.629], [1.259, 4.451, -0.629], [-2.518, 7.121, -0.629], [1.259, 8.011, -0.629], [2.518, 3.561, -0.629], [1.259, 0.89, -0.629], [0.0, 7.121, -0.629], [-1.259, 4.451, -0.629], [1.259, 1.78, 0.629], [0.0, 9.792, 0.629], [1.259, 5.341, 0.629], [0.0, 2.67, 0.629], [-1.259, 5.341, 0.629], [2.518, 6.231, 0.629], [-1.259, 8.902, 0.629], [-2.518, 6.231, 0.629], [-1.259, 1.78, 0.629], [2.518, 2.67, 0.629], [-3.777, 5.341, 0.629], [0.0, 6.231, 0.629], [2.518, 3.561, 1.888], [1.259, 0.89, 1.888], [-2.518, 3.561, 1.888], [1.259, 4.451, 1.888], [0.0, 7.121, 1.888], [-1.259, 4.451, 1.888], [0.0, 0.0, 1.888], [-1.259, 8.011, 1.888], [0.0, 3.561, 1.888], [3.777, 4.451, 1.888], [-2.518, 7.121, 1.888], [1.259, 8.011, 1.888], [-1.259, 1.78, 3.147], [2.518, 2.67, 3.147], [-1.259, 5.341, 3.147], [2.518, 6.231, 3.147], [-3.777, 5.341, 3.147], [0.0, 6.231, 3.147], [1.259, 1.78, 3.147], [0.0, 9.792, 3.147], [1.259, 5.341, 3.147], [0.0, 2.67, 3.147], [-1.259, 8.902, 3.147], [-2.518, 6.231, 3.147], [3.775, 4.451, 4.402], [-2.518, 7.121, 4.404], [-0.002, 7.12, 4.404], [2.52, 3.556, 4.406], [0.001, 0.002, 4.404], [1.26, 4.447, 4.4], [-0.003, 3.56, 4.402], [-1.258, 8.013, 4.401], [-3.775, 8.016, 4.406], [-1.26, 4.452, 4.401], [-2.519, 3.562, 4.402], [1.256, 8.01, 4.401], [-0.004, 2.664, 5.662], [2.518, 2.665, 5.667], [-1.258, 8.904, 5.663], [-1.261, 1.778, 5.664], [1.257, 1.783, 5.671], [-2.516, 6.226, 5.664], [0.002, 9.788, 5.664], [1.255, 5.342, 5.661], [-1.257, 5.343, 5.662], [2.516, 6.225, 5.658], [-0.001, 6.23, 5.663], [-3.776, 5.343, 5.661], [-0.0, 3.577, 6.89], [2.513, 3.575, 6.898], [1.257, 4.428, 6.886], [-0.005, 0.015, 6.896], [-2.52, 7.137, 6.896], [-2.517, 3.57, 6.894], [3.771, 4.426, 6.894], [-3.781, 7.985, 6.895], [-1.261, 4.427, 6.889], [-1.26, 7.99, 6.893], [0.002, 7.14, 6.895], [1.264, 7.99, 6.889], [0.005, 2.978, 7.803], [-0.001, 10.095, 7.808], [1.254, 1.463, 7.808], [2.512, 2.984, 7.816], [1.265, 5.028, 7.798], [3.773, 5.023, 7.809], [-1.261, 8.592, 7.806], [-2.521, 6.535, 7.808], [-1.256, 5.024, 7.804], [2.514, 6.535, 7.81], [-0.004, 6.543, 7.809], [1.263, 8.586, 7.806], [1.642, 5.027, 10.607], [0.433, 9.335, 11.13], [-2.015, 7.609, 11.142], [0.692, 1.024, 11.75], [3.075, 3.006, 11.708], [-0.629, 5.647, 11.761], [1.818, 7.376, 11.764], [3.422, 5.461, 12.516], [0.638, 3.493, 12.515], [-2.272, 5.227, 13.553], [0.206, 7.06, 13.599], [-3.71, 7.264, 13.984], [-1.26, 9.141, 13.901], [0.724, 3.674, 15.022], [3.23, 5.445, 15.023], [-1.646, 4.34, 15.816], [0.872, 6.119, 15.817], [2.143, 1.675, 15.815], [4.64, 3.441, 15.814], [-1.486, 6.791, 16.613], [1.019, 8.563, 16.614], [0.421, 1.419, 17.645], [3.009, 3.098, 17.728], [-1.018, 3.457, 18.079], [1.534, 5.177, 18.036]]}, "structure_relaxed_in_r2scan": {"lattice_angstrom": [[5.035, 3.561, 0.0], [-5.035, 7.121, 0.0], [-2.207, 0.181, 33.913]], "species": ["Ge", "Ge", "Pt", "Pt", "Pt", "Pt", "Ge", "Ge", "Ge", "H", "H", "H", "H", "H", "H", "H", "H", "H", "H", "H", "H", "C", "C", "C", "C", "C", "C", "C", "C", "C", "C", "C", "C", "C", "C", "C", "C", "C", "C", "C", "C", "C", "C", "C", "C", "C", "C", "C", "C", "C", "C", "C", "C", "C", "C", "C", "C", "C", "C", "C", "C", "C", "C", "C", "C", "C", "C", "C", "C", "C", "C", "C", "C", "C", "C", "C", "C", "C", "C", "C", "C", "C", "C", "C", "C", "C", "C", "C", "C", "C", "C", "C", "C", "C", "C", "C", "C", "C", "C", "C", "C", "C", "C", "C", "C", "C", "C", "C", "C", "C", "C", "C", "C", "C", "C", "C", "C", "C", "C", "C", "C", "C", "C", "C", "C", "C", "C", "C", "C", "C", "C", "C", "C", "C", "C", "C", "C", "C", "C", "C", "C", "C", "C", "C", "C", "C", "C", "C", "C", "C", "C", "C", "C", "C", "C", "C", "C", "C", "C", "C", "C", "C", "C", "C", "C", "C", "C", "C", "C", "C", "C", "C", "C", "C", "C", "C", "C", "C", "C", "C", "C", "C", "C", "C", "C", "C", "C", "C", "C", "H", "H", "H", "H", "H", "H", "H", "H", "H", "H", "H", "H", "Ge", "Ge", "Ge", "Pt", "Pt", "Pt", "Pt", "Ge", "Ge", "Ge", "Ge", "Ge", "Ge", "Ge", "Ge", "Pt", "Pt", "Pt", "Pt", "Ge", "Ge", "Ge", "Ge", "Ge", "Ge"], "cartesian_positions_angstrom": [[-1.753, 5.019, -14.848], [0.517, 6.623, -14.849], [2.116, 4.706, -14.132], [-0.477, 2.872, -14.132], [0.872, 9.054, -14.026], [-1.802, 7.498, -14.135], [3.515, 2.75, -13.448], [0.9, 0.901, -13.448], [2.313, 7.017, -12.953], [0.001, 6.806, -10.332], [-2.52, 6.803, -10.335], [-0.001, 3.243, -10.334], [1.262, 4.768, -10.332], [-1.259, 8.326, -10.332], [1.257, 8.33, -10.333], [0.0, 10.366, -10.333], [-1.259, 4.765, -10.332], [3.772, 4.772, -10.335], [1.258, 1.205, -10.332], [2.516, 6.812, -10.322], [2.517, 3.244, -10.332], [0.0, 6.213, -9.416], [-2.518, 6.211, -9.417], [-3.778, 5.361, -9.415], [-0.0, 2.652, -9.416], [-1.259, 8.919, -9.415], [-1.258, 5.359, -9.416], [1.259, 5.359, -9.415], [-0.001, 9.774, -9.415], [-1.261, 1.801, -9.416], [2.518, 2.65, -9.416], [1.258, 1.798, -9.415], [2.516, 6.213, -9.408], [-2.517, 7.124, -8.186], [-1.258, 4.447, -8.184], [0.001, 3.564, -8.185], [-0.001, 10.687, -8.185], [1.258, 8.009, -8.185], [0.001, 7.124, -8.184], [1.26, 4.446, -8.184], [3.776, 4.448, -8.185], [-2.518, 3.566, -8.182], [-3.776, 8.007, -8.185], [-1.258, 8.007, -8.184], [2.518, 3.563, -8.185], [1.258, 8.902, -6.924], [-1.26, 1.781, -6.923], [-0.0, 2.669, -6.924], [1.26, 1.78, -6.924], [-1.258, 8.902, -6.923], [0.0, 6.23, -6.923], [2.517, 6.233, -6.922], [-2.518, 6.232, -6.924], [-0.0, 9.793, -6.924], [-1.259, 5.34, -6.923], [2.518, 2.67, -6.924], [1.26, 5.34, -6.922], [1.258, 8.011, -5.665], [-0.0, 0.002, -5.665], [-1.259, 8.01, -5.665], [0.001, 7.121, -5.666], [2.518, 3.56, -5.664], [2.518, 7.122, -5.663], [-0.0, 3.561, -5.666], [3.776, 4.451, -5.665], [-2.518, 7.121, -5.665], [-3.776, 8.011, -5.665], [-1.259, 4.45, -5.664], [1.259, 4.449, -5.665], [2.518, 6.23, -4.406], [2.519, 2.669, -4.406], [0.0, 9.792, -4.407], [-1.258, 5.342, -4.406], [-1.257, 8.902, -4.407], [0.0, 6.23, -4.406], [1.26, 1.781, -4.406], [-3.776, 5.341, -4.406], [0.0, 2.67, -4.407], [-2.518, 6.23, -4.406], [-1.258, 1.781, -4.406], [1.259, 5.341, -4.406], [-2.518, 7.121, -3.147], [1.259, 8.011, -3.147], [2.518, 3.561, -3.147], [-3.777, 8.011, -3.147], [0.0, 3.561, -3.147], [3.777, 4.451, -3.147], [0.0, 7.121, -3.147], [-1.259, 4.451, -3.147], [0.0, 0.0, -3.147], [-1.259, 8.011, -3.147], [-2.518, 3.561, -3.147], [1.259, 4.451, -3.147], [-1.259, 8.902, -1.888], [-2.518, 6.231, -1.888], [3.777, 5.341, -1.888], [2.518, 2.67, -1.888], [1.259, 5.341, -1.888], [0.0, 2.67, -1.888], [-3.777, 5.341, -1.888], [0.0, 6.231, -1.888], [1.259, 1.78, -1.888], [0.0, 9.792, -1.888], [-1.259, 5.341, -1.888], [2.518, 6.231, -1.888], [0.0, 0.0, -0.629], [-1.259, 8.011, -0.629], [0.0, 3.561, -0.629], [3.777, 4.451, -0.629], [-2.518, 3.561, -0.629], [1.259, 4.451, -0.629], [-2.518, 7.121, -0.629], [1.259, 8.011, -0.629], [2.518, 3.561, -0.629], [1.259, 0.89, -0.629], [0.0, 7.121, -0.629], [-1.259, 4.451, -0.629], [1.259, 1.78, 0.629], [0.0, 9.792, 0.629], [1.259, 5.341, 0.629], [0.0, 2.67, 0.629], [-1.259, 5.341, 0.629], [2.518, 6.231, 0.629], [-1.259, 8.902, 0.629], [-2.518, 6.231, 0.629], [-1.259, 1.78, 0.629], [2.518, 2.67, 0.629], [-3.777, 5.341, 0.629], [0.0, 6.231, 0.629], [2.518, 3.561, 1.888], [1.259, 0.89, 1.888], [-2.518, 3.561, 1.888], [1.259, 4.451, 1.888], [0.0, 7.121, 1.888], [-1.259, 4.451, 1.888], [0.0, 0.0, 1.888], [-1.259, 8.011, 1.888], [0.0, 3.561, 1.888], [3.777, 4.451, 1.888], [-2.518, 7.121, 1.888], [1.259, 8.011, 1.888], [-1.259, 1.78, 3.147], [2.518, 2.67, 3.147], [-1.259, 5.341, 3.147], [2.518, 6.231, 3.147], [-3.777, 5.341, 3.147], [0.0, 6.231, 3.147], [1.259, 1.78, 3.147], [0.0, 9.792, 3.147], [1.259, 5.341, 3.147], [0.0, 2.67, 3.147], [-1.259, 8.902, 3.147], [-2.518, 6.231, 3.147], [3.777, 4.449, 4.405], [-2.517, 7.119, 4.408], [-0.0, 7.12, 4.407], [2.518, 3.559, 4.406], [0.0, -0.002, 4.408], [1.259, 4.45, 4.405], [0.001, 3.559, 4.407], [-1.259, 8.01, 4.405], [-3.776, 8.01, 4.406], [-1.258, 4.45, 4.406], [-2.517, 3.56, 4.406], [1.258, 8.01, 4.405], [0.001, 2.665, 5.668], [2.517, 2.665, 5.668], [-1.26, 8.902, 5.668], [-1.258, 1.782, 5.667], [1.26, 1.781, 5.668], [-2.518, 6.224, 5.668], [-0.001, 9.785, 5.668], [1.258, 5.345, 5.665], [-1.259, 5.342, 5.668], [2.518, 6.225, 5.666], [-0.002, 6.226, 5.668], [-3.777, 5.341, 5.668], [0.002, 3.578, 6.899], [2.517, 3.579, 6.897], [1.259, 4.432, 6.892], [-0.0, 0.014, 6.9], [-2.518, 7.135, 6.9], [-2.517, 3.575, 6.898], [3.777, 4.43, 6.898], [-3.777, 7.988, 6.898], [-1.259, 4.429, 6.899], [-1.26, 7.991, 6.899], [-0.001, 7.138, 6.9], [1.259, 7.988, 6.898], [0.004, 2.986, 7.816], [-0.002, 10.102, 7.816], [1.259, 1.46, 7.815], [2.516, 2.989, 7.815], [1.259, 5.029, 7.807], [3.776, 5.021, 7.815], [-1.26, 8.584, 7.816], [-2.517, 6.541, 7.816], [-1.258, 5.02, 7.816], [2.517, 6.544, 7.816], [-0.001, 6.546, 7.818], [1.259, 8.58, 7.815], [1.633, 5.044, 10.518], [0.428, 9.312, 11.017], [-1.99, 7.601, 11.018], [0.713, 1.003, 11.705], [3.07, 3.009, 11.594], [-0.613, 5.63, 11.702], [1.828, 7.357, 11.703], [3.426, 5.439, 12.419], [0.661, 3.484, 12.417], [-2.28, 5.237, 13.483], [0.19, 7.082, 13.536], [-3.7, 7.241, 13.92], [-1.266, 9.141, 13.817], [0.71, 3.671, 14.921], [3.232, 5.453, 14.922], [-1.649, 4.34, 15.742], [0.868, 6.122, 15.743], [2.142, 1.682, 15.743], [4.629, 3.44, 15.743], [-1.496, 6.789, 16.563], [1.027, 8.573, 16.564], [0.402, 1.44, 17.565], [3.003, 3.102, 17.668], [-1.016, 3.445, 18.002], [1.547, 5.161, 17.949]]}}, {"contact_face": "(100)", "contact_strains_percent": [-0.9, -2.1], "area_angstrom2": 53.8, "formula": "C168H24Ge24Pt15", "electron_barrier_eV": 4.95, "hole_barrier_eV": 0.35, "interface_energy_J_per_m2": 0.3, "rough_electron_barriers_at_the_semiconductors_upper_and_lower_faces_from_the_field_in_its_middle_eV": [5.1, 4.8], "k_mesh": [4, 4, 1], "largest_force_eV_per_angstrom": 0.244, "relaxation_settled": true, "thickest_mixed_layer_angstrom": 0.0, "contact_atoms": 39, "contact_atoms_over_3.6_angstrom_from_the_semiconductors": 39, "structure_from_the_learned_potential": {"lattice_angstrom": [[5.035, 3.561, 0.0], [-5.035, 7.121, 0.0], [-4.061, 2.465, 34.855]], "species": ["Pt", "Pt", "Pt", "Pt", "Ge", "Pt", "Ge", "Ge", "Ge", "Pt", "Ge", "Ge", "H", "H", "H", "H", "H", "H", "H", "H", "H", "H", "H", "H", "C", "C", "C", "C", "C", "C", "C", "C", "C", "C", "C", "C", "C", "C", "C", "C", "C", "C", "C", "C", "C", "C", "C", "C", "C", "C", "C", "C", "C", "C", "C", "C", "C", "C", "C", "C", "C", "C", "C", "C", "C", "C", "C", "C", "C", "C", "C", "C", "C", "C", "C", "C", "C", "C", "C", "C", "C", "C", "C", "C", "C", "C", "C", "C", "C", "C", "C", "C", "C", "C", "C", "C", "C", "C", "C", "C", "C", "C", "C", "C", "C", "C", "C", "C", "C", "C", "C", "C", "C", "C", "C", "C", "C", "C", "C", "C", "C", "C", "C", "C", "C", "C", "C", "C", "C", "C", "C", "C", "C", "C", "C", "C", "C", "C", "C", "C", "C", "C", "C", "C", "C", "C", "C", "C", "C", "C", "C", "C", "C", "C", "C", "C", "C", "C", "C", "C", "C", "C", "C", "C", "C", "C", "C", "C", "C", "C", "C", "C", "C", "C", "C", "C", "C", "C", "C", "C", "C", "C", "C", "C", "C", "C", "C", "C", "C", "C", "C", "C", "H", "H", "H", "H", "H", "H", "H", "H", "H", "H", "H", "H", "Ge", "Ge", "Pt", "Ge", "Ge", "Ge", "Pt", "Ge", "Pt", "Pt", "Pt", "Pt", "Ge", "Ge", "Ge", "Ge", "Ge", "Ge", "Pt", "Pt", "Pt", "Ge", "Ge", "Ge", "Ge", "Ge", "Ge"], "cartesian_positions_angstrom": [[-1.741, 6.218, -15.813], [1.719, 1.499, -15.879], [-0.054, 3.819, -15.727], [0.936, 6.628, -14.936], [3.393, 3.051, -14.997], [3.28, 5.384, -14.179], [-2.008, 4.313, -14.02], [-0.494, 8.077, -13.648], [0.673, 2.19, -13.588], [0.126, -0.183, -13.332], [1.112, 4.656, -13.267], [-2.532, 6.637, -13.266], [0.004, 10.369, -10.325], [2.516, 3.246, -10.324], [3.775, 4.766, -10.325], [-0.003, 3.25, -10.32], [-1.259, 8.326, -10.324], [-2.524, 6.808, -10.316], [1.253, 1.201, -10.322], [-0.004, 6.806, -10.321], [1.256, 8.323, -10.325], [1.254, 4.768, -10.325], [2.51, 6.809, -10.325], [-1.263, 4.766, -10.324], [-1.264, 1.8, -9.408], [-2.523, 6.211, -9.402], [2.512, 2.65, -9.408], [-0.004, 9.774, -9.406], [-0.005, 2.651, -9.406], [1.253, 1.797, -9.406], [1.253, 5.359, -9.407], [1.254, 8.919, -9.409], [-1.261, 8.92, -9.407], [2.512, 6.212, -9.41], [-0.004, 6.211, -9.404], [-1.264, 5.361, -9.407], [3.771, 4.448, -8.179], [1.256, 8.008, -8.179], [2.512, 3.563, -8.179], [5.029, 3.564, -8.18], [1.254, 4.449, -8.178], [2.514, 7.125, -8.182], [-2.522, 7.124, -8.177], [-0.005, 7.128, -8.18], [-0.005, 3.564, -8.178], [1.254, 0.886, -8.178], [-1.265, 8.01, -8.177], [-1.263, 4.45, -8.177], [3.771, 5.342, -6.921], [1.255, 8.902, -6.92], [1.255, 5.341, -6.919], [2.513, 2.67, -6.922], [-0.003, 9.794, -6.92], [-0.005, 2.671, -6.92], [1.254, 1.779, -6.919], [-1.262, 5.344, -6.919], [2.513, 6.233, -6.923], [-0.003, 6.234, -6.922], [-1.261, 8.903, -6.919], [-2.522, 6.232, -6.919], [-1.261, 4.449, -5.664], [1.259, 0.887, -5.663], [3.773, 4.449, -5.665], [1.255, 8.011, -5.663], [-1.26, 8.011, -5.662], [-0.003, 7.119, -5.662], [-2.518, 7.12, -5.659], [2.514, 7.121, -5.663], [2.516, 3.557, -5.662], [5.034, 3.561, -5.66], [1.257, 4.448, -5.662], [-0.003, 3.559, -5.661], [-1.262, 5.339, -4.405], [-1.259, 8.9, -4.404], [1.258, 1.778, -4.406], [-2.52, 6.229, -4.403], [-0.001, 9.79, -4.403], [2.517, 2.668, -4.403], [-3.777, 5.34, -4.404], [-0.001, 2.668, -4.405], [-1.26, 1.779, -4.406], [1.257, 5.34, -4.405], [-0.003, 6.229, -4.404], [2.516, 6.229, -4.406], [-2.518, 7.121, -3.147], [1.259, 8.011, -3.147], [2.518, 3.561, -3.147], [-3.777, 8.011, -3.147], [0.0, 3.561, -3.147], [3.777, 4.451, -3.147], [0.0, 7.121, -3.147], [-1.259, 4.451, -3.147], [0.0, 0.0, -3.147], [-1.259, 8.011, -3.147], [-2.518, 3.561, -3.147], [1.259, 4.451, -3.147], [-1.259, 8.902, -1.888], [-2.518, 6.231, -1.888], [3.777, 5.341, -1.888], [2.518, 2.67, -1.888], [1.259, 5.341, -1.888], [0.0, 2.67, -1.888], [-3.777, 5.341, -1.888], [0.0, 6.231, -1.888], [1.259, 1.78, -1.888], [0.0, 9.792, -1.888], [-1.259, 5.341, -1.888], [2.518, 6.231, -1.888], [0.0, 0.0, -0.629], [-1.259, 8.011, -0.629], [0.0, 3.561, -0.629], [3.777, 4.451, -0.629], [-2.518, 3.561, -0.629], [1.259, 4.451, -0.629], [-2.518, 7.121, -0.629], [1.259, 8.011, -0.629], [2.518, 3.561, -0.629], [1.259, 0.89, -0.629], [0.0, 7.121, -0.629], [-1.259, 4.451, -0.629], [1.259, 1.78, 0.629], [0.0, 9.792, 0.629], [1.259, 5.341, 0.629], [0.0, 2.67, 0.629], [-1.259, 5.341, 0.629], [2.518, 6.231, 0.629], [-1.259, 8.902, 0.629], [-2.518, 6.231, 0.629], [-1.259, 1.78, 0.629], [2.518, 2.67, 0.629], [-3.777, 5.341, 0.629], [0.0, 6.231, 0.629], [2.518, 3.561, 1.888], [1.259, 0.89, 1.888], [-2.518, 3.561, 1.888], [1.259, 4.451, 1.888], [0.0, 7.121, 1.888], [-1.259, 4.451, 1.888], [0.0, 0.0, 1.888], [-1.259, 8.011, 1.888], [0.0, 3.561, 1.888], [3.777, 4.451, 1.888], [-2.518, 7.121, 1.888], [1.259, 8.011, 1.888], [-1.259, 1.78, 3.147], [2.518, 2.67, 3.147], [-1.259, 5.341, 3.147], [2.518, 6.231, 3.147], [-3.777, 5.341, 3.147], [0.0, 6.231, 3.147], [1.259, 1.78, 3.147], [0.0, 9.792, 3.147], [1.259, 5.341, 3.147], [0.0, 2.67, 3.147], [-1.259, 8.902, 3.147], [-2.518, 6.231, 3.147], [-1.256, 8.014, 4.407], [1.26, 4.451, 4.406], [0.0, 3.561, 4.405], [-2.515, 3.562, 4.403], [-1.258, 4.453, 4.405], [-3.773, 8.014, 4.407], [-2.515, 7.122, 4.405], [1.261, 8.013, 4.407], [0.002, 7.122, 4.404], [3.781, 4.452, 4.406], [2.521, 3.562, 4.404], [0.005, -0.0, 4.405], [1.263, 5.346, 5.666], [0.005, 2.669, 5.665], [-2.513, 6.23, 5.666], [0.004, 6.232, 5.664], [2.522, 6.231, 5.664], [0.003, 9.79, 5.666], [-1.257, 8.907, 5.667], [1.263, 1.785, 5.667], [1.262, 8.907, 5.667], [3.781, 5.347, 5.665], [-1.253, 5.346, 5.665], [2.521, 2.671, 5.664], [1.266, 4.43, 6.891], [0.006, 3.578, 6.896], [-2.513, 3.58, 6.895], [-2.513, 7.139, 6.897], [0.008, 0.017, 6.897], [1.264, 7.993, 6.894], [0.005, 7.14, 6.896], [2.526, 3.579, 6.895], [-3.771, 7.993, 6.895], [-1.254, 7.993, 6.895], [3.786, 4.431, 6.891], [-1.253, 4.432, 6.893], [1.261, 5.027, 7.806], [2.519, 6.546, 7.811], [0.01, 6.543, 7.81], [0.008, 2.983, 7.812], [-2.51, 6.543, 7.813], [1.263, 8.588, 7.81], [3.791, 5.024, 7.808], [0.011, 10.099, 7.81], [1.268, 1.467, 7.812], [-1.254, 8.594, 7.808], [-1.257, 5.029, 7.808], [2.521, 2.988, 7.814], [1.423, 6.685, 10.722], [-4.277, 7.208, 10.827], [1.262, 2.428, 10.824], [-1.151, 2.741, 11.097], [-1.281, 9.308, 11.103], [-2.227, 5.922, 11.497], [0.057, 4.877, 11.688], [2.228, 3.982, 12.468], [-0.348, 7.506, 12.402], [-2.396, 3.953, 13.243], [-0.774, 1.479, 13.344], [-4.089, 6.306, 13.328], [-0.495, 5.256, 14.198], [-2.166, 7.661, 14.139], [1.163, 2.724, 14.302], [1.158, 8.191, 15.167], [4.539, 3.42, 15.263], [2.815, 5.87, 15.177], [-0.731, 6.871, 16.18], [2.66, 2.112, 16.229], [0.965, 4.479, 16.117], [-2.653, 5.59, 17.136], [0.758, 0.786, 17.219], [-0.885, 3.138, 17.099], [0.866, 6.12, 18.028], [-0.911, 8.46, 18.164], [2.37, 3.756, 18.192]]}, "structure_relaxed_in_r2scan": {"lattice_angstrom": [[5.035, 3.561, 0.0], [-5.035, 7.121, 0.0], [-4.151, 2.293, 34.694]], "species": ["Pt", "Pt", "Pt", "Pt", "Ge", "Pt", "Ge", "Ge", "Ge", "Pt", "Ge", "Ge", "H", "H", "H", "H", "H", "H", "H", "H", "H", "H", "H", "H", "C", "C", "C", "C", "C", "C", "C", "C", "C", "C", "C", "C", "C", "C", "C", "C", "C", "C", "C", "C", "C", "C", "C", "C", "C", "C", "C", "C", "C", "C", "C", "C", "C", "C", "C", "C", "C", "C", "C", "C", "C", "C", "C", "C", "C", "C", "C", "C", "C", "C", "C", "C", "C", "C", "C", "C", "C", "C", "C", "C", "C", "C", "C", "C", "C", "C", "C", "C", "C", "C", "C", "C", "C", "C", "C", "C", "C", "C", "C", "C", "C", "C", "C", "C", "C", "C", "C", "C", "C", "C", "C", "C", "C", "C", "C", "C", "C", "C", "C", "C", "C", "C", "C", "C", "C", "C", "C", "C", "C", "C", "C", "C", "C", "C", "C", "C", "C", "C", "C", "C", "C", "C", "C", "C", "C", "C", "C", "C", "C", "C", "C", "C", "C", "C", "C", "C", "C", "C", "C", "C", "C", "C", "C", "C", "C", "C", "C", "C", "C", "C", "C", "C", "C", "C", "C", "C", "C", "C", "C", "C", "C", "C", "C", "C", "C", "C", "C", "C", "H", "H", "H", "H", "H", "H", "H", "H", "H", "H", "H", "H", "Ge", "Ge", "Pt", "Ge", "Ge", "Ge", "Pt", "Ge", "Pt", "Pt", "Pt", "Pt", "Ge", "Ge", "Ge", "Ge", "Ge", "Ge", "Pt", "Pt", "Pt", "Ge", "Ge", "Ge", "Ge", "Ge", "Ge"], "cartesian_positions_angstrom": [[-1.818, 6.445, -15.626], [1.765, 1.722, -15.806], [-0.026, 3.861, -15.655], [0.978, 6.667, -15.152], [3.488, 3.197, -14.98], [3.191, 5.461, -14.043], [-1.941, 4.372, -13.958], [-0.518, 7.936, -13.646], [0.624, 2.008, -13.54], [0.009, -0.352, -13.132], [1.05, 4.506, -13.343], [-2.595, 6.566, -13.082], [0.001, 10.363, -10.342], [2.521, 3.239, -10.332], [3.772, 4.768, -10.337], [-0.008, 3.242, -10.335], [-1.253, 8.331, -10.337], [-2.523, 6.808, -10.319], [1.252, 1.209, -10.327], [-0.006, 6.803, -10.332], [1.26, 8.325, -10.338], [1.252, 4.769, -10.331], [2.512, 6.807, -10.335], [-1.27, 4.768, -10.332], [-1.268, 1.796, -9.418], [-2.523, 6.212, -9.405], [2.517, 2.649, -9.413], [0.0, 9.773, -9.418], [-0.01, 2.65, -9.417], [1.254, 1.802, -9.41], [1.254, 5.361, -9.414], [1.256, 8.917, -9.42], [-1.258, 8.92, -9.418], [2.512, 6.214, -9.419], [-0.006, 6.211, -9.414], [-1.265, 5.359, -9.414], [3.772, 4.446, -8.187], [1.257, 8.009, -8.187], [2.512, 3.565, -8.184], [5.031, 3.562, -8.187], [1.252, 4.448, -8.184], [2.515, 7.124, -8.186], [-2.52, 7.127, -8.179], [-0.003, 7.127, -8.186], [-0.004, 3.561, -8.185], [1.255, 0.885, -8.182], [-1.262, 8.011, -8.184], [-1.262, 4.446, -8.183], [3.771, 5.339, -6.925], [1.257, 8.9, -6.923], [1.256, 5.341, -6.922], [2.516, 2.671, -6.924], [-0.003, 9.792, -6.923], [-0.005, 2.669, -6.923], [1.256, 1.781, -6.923], [-1.264, 5.34, -6.922], [2.514, 6.233, -6.922], [-0.004, 6.23, -6.926], [-1.261, 8.901, -6.921], [-2.522, 6.232, -6.921], [-1.262, 4.45, -5.663], [1.258, 0.89, -5.664], [3.774, 4.45, -5.664], [1.255, 8.012, -5.662], [-1.258, 8.012, -5.662], [-0.002, 7.119, -5.665], [-2.518, 7.123, -5.664], [2.514, 7.122, -5.662], [2.516, 3.56, -5.664], [5.035, 3.561, -5.664], [1.256, 4.45, -5.665], [-0.003, 3.559, -5.664], [-1.261, 5.342, -4.405], [-1.259, 8.903, -4.404], [1.257, 1.78, -4.406], [-2.518, 6.233, -4.406], [0.0, 9.79, -4.405], [2.516, 2.668, -4.406], [-3.775, 5.344, -4.404], [-0.002, 2.668, -4.404], [-1.26, 1.781, -4.406], [1.257, 5.341, -4.406], [-0.002, 6.23, -4.405], [2.516, 6.229, -4.405], [-2.518, 7.121, -3.147], [1.259, 8.011, -3.147], [2.518, 3.561, -3.147], [-3.777, 8.011, -3.147], [0.0, 3.561, -3.147], [3.777, 4.451, -3.147], [0.0, 7.121, -3.147], [-1.259, 4.451, -3.147], [0.0, 0.0, -3.147], [-1.259, 8.011, -3.147], [-2.518, 3.561, -3.147], [1.259, 4.451, -3.147], [-1.259, 8.902, -1.888], [-2.518, 6.231, -1.888], [3.777, 5.341, -1.888], [2.518, 2.67, -1.888], [1.259, 5.341, -1.888], [0.0, 2.67, -1.888], [-3.777, 5.341, -1.888], [0.0, 6.231, -1.888], [1.259, 1.78, -1.888], [0.0, 9.792, -1.888], [-1.259, 5.341, -1.888], [2.518, 6.231, -1.888], [0.0, 0.0, -0.629], [-1.259, 8.011, -0.629], [0.0, 3.561, -0.629], [3.777, 4.451, -0.629], [-2.518, 3.561, -0.629], [1.259, 4.451, -0.629], [-2.518, 7.121, -0.629], [1.259, 8.011, -0.629], [2.518, 3.561, -0.629], [1.259, 0.89, -0.629], [0.0, 7.121, -0.629], [-1.259, 4.451, -0.629], [1.259, 1.78, 0.629], [0.0, 9.792, 0.629], [1.259, 5.341, 0.629], [0.0, 2.67, 0.629], [-1.259, 5.341, 0.629], [2.518, 6.231, 0.629], [-1.259, 8.902, 0.629], [-2.518, 6.231, 0.629], [-1.259, 1.78, 0.629], [2.518, 2.67, 0.629], [-3.777, 5.341, 0.629], [0.0, 6.231, 0.629], [2.518, 3.561, 1.888], [1.259, 0.89, 1.888], [-2.518, 3.561, 1.888], [1.259, 4.451, 1.888], [0.0, 7.121, 1.888], [-1.259, 4.451, 1.888], [0.0, 0.0, 1.888], [-1.259, 8.011, 1.888], [0.0, 3.561, 1.888], [3.777, 4.451, 1.888], [-2.518, 7.121, 1.888], [1.259, 8.011, 1.888], [-1.259, 1.78, 3.147], [2.518, 2.67, 3.147], [-1.259, 5.341, 3.147], [2.518, 6.231, 3.147], [-3.777, 5.341, 3.147], [0.0, 6.231, 3.147], [1.259, 1.78, 3.147], [0.0, 9.792, 3.147], [1.259, 5.341, 3.147], [0.0, 2.67, 3.147], [-1.259, 8.902, 3.147], [-2.518, 6.231, 3.147], [-1.26, 8.008, 4.404], [1.259, 4.451, 4.405], [0.003, 3.558, 4.408], [-2.515, 3.56, 4.406], [-1.256, 4.449, 4.405], [-3.777, 8.01, 4.403], [-2.519, 7.119, 4.407], [1.261, 8.009, 4.403], [0.001, 7.121, 4.407], [3.778, 4.45, 4.406], [2.518, 3.56, 4.407], [0.001, -0.001, 4.406], [1.263, 5.342, 5.668], [0.002, 2.663, 5.668], [-2.516, 6.223, 5.667], [0.004, 6.225, 5.666], [2.52, 6.226, 5.666], [0.003, 9.788, 5.666], [-1.254, 8.903, 5.665], [1.264, 1.784, 5.663], [1.26, 8.903, 5.664], [3.778, 5.343, 5.667], [-1.255, 5.343, 5.667], [2.523, 2.666, 5.668], [1.264, 4.433, 6.901], [0.006, 3.58, 6.895], [-2.515, 3.576, 6.897], [-2.515, 7.145, 6.891], [0.001, 0.02, 6.896], [1.265, 7.993, 6.896], [0.006, 7.142, 6.894], [2.522, 3.581, 6.897], [-3.776, 7.994, 6.892], [-1.254, 7.994, 6.898], [3.779, 4.435, 6.901], [-1.256, 4.429, 6.898], [1.261, 5.022, 7.82], [2.519, 6.542, 7.812], [0.008, 6.549, 7.811], [0.01, 2.989, 7.814], [-2.515, 6.553, 7.808], [1.267, 8.586, 7.813], [3.782, 5.026, 7.819], [0.003, 10.11, 7.813], [1.261, 1.464, 7.811], [-1.256, 8.589, 7.814], [-1.259, 5.02, 7.816], [2.518, 2.995, 7.819], [1.645, 6.685, 10.858], [-4.101, 7.242, 10.68], [1.542, 2.477, 10.697], [-0.895, 2.682, 11.084], [-1.04, 9.318, 11.183], [-2.194, 5.913, 11.51], [0.093, 4.938, 11.619], [2.156, 3.943, 12.511], [-0.302, 7.454, 12.616], [-2.35, 3.912, 13.174], [-0.892, 1.47, 13.344], [-4.191, 6.418, 13.209], [-0.508, 5.199, 14.154], [-2.28, 7.615, 14.158], [1.049, 2.703, 14.301], [1.06, 8.207, 14.948], [4.495, 3.428, 15.265], [2.738, 5.886, 15.165], [-0.802, 6.841, 16.085], [2.613, 2.092, 16.209], [0.91, 4.484, 16.093], [-2.708, 5.544, 16.996], [0.645, 0.817, 17.304], [-0.936, 3.15, 17.042], [0.856, 6.149, 17.974], [-0.945, 8.37, 18.09], [2.353, 3.78, 18.086]]}}], "notes_on_the_results": {"notes": ["at hole barriers under 0.59 eV the Fermi level is inside r²SCAN's own valence band, whose holes may hold the barrier up", "the search could add or remove atoms at the chemical potentials given, as if from a reservoir, and the interface energy includes what that gained; had the two crystals been their only source, with pure elements left over, the same cells would give 0.28 J/m², or less if those elements reacted in turn"]}, "run_times": ["structure search with the learned potential PET-MAD, 3 runs (226 to 237 atoms): 1,166 to 1,789 s each on 16 vCPUs (AMD EPYC, Intel Xeon).", "r²SCAN relaxation in our DFT code, 2 runs (226 to 231 atoms): 343 to 368 s each on 16 vCPUs (AMD EPYC).", "r²SCAN single point in our DFT code, 2 runs (226 to 231 atoms): 370 to 569 s each on 16 vCPUs (AMD EPYC)."]}